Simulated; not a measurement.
{"formula": "Rh2GaB2", "space_group": "I4/mmm", "property": "optical response and colour of a metal", "method": {"name": "r²SCAN", "program": "dft", "known_error": "In our tests on 21 metals, its reflectance near 633 nm missed the measured one by 4 percentage points in the median, but by 19 to 28 in copper, TiN and AuAl₂, and in an earlier test by 38 in VN."}, "notes": ["The spectrum is that of independent particles, without local fields or spin–orbit coupling. The free electrons' damping isn't calculated, but taken as 0.1 eV. The transitions between bands are smeared by 0.1 eV, and their lifetimes, which would smooth peaks and dips, are left out.", "A reflectance is a flat surface's at normal incidence, and the colour is that of its mirror reflection in daylight. They and ε are means over polarisations. The film is free-standing and has that mean ε, and the sunlight is AM1.5G. The sphere is far smaller than the wavelength, and a value for a range is a mean over photon energy. The dip is the lowest clear local minimum from 390 to 750 nm, and its place is only rough.", "The lowest plasmon is taken as the first energy at which ε₁ rises through zero with an ε₂ under 2, or under 5 if that zero is sharp. The strongest peak of energy loss can lie far higher. Over 8 eV ε₁ often grazes zero, so the plasmon can be many eV wide, and another zero could have counted. Its energy hasn't been tested against measurement."], "structure": {"cell": {"a": 3.011, "c": 12.215}, "sites": [["Rh", "4e", 0, 0, 0.3758], ["Ga", "2a", 0, 0, 0], ["B", "4d", 0, 0.5, 0.25]], "relaxed_in": "r²SCAN", "starting_structure": "a calculated one from the Alexandria database"}, "values": {"unscreened_plasma_energy_of_free_electrons_eV": 4.33, "least_unscreened_plasma_energy_over_polarisations_eV": 2.71, "polarisation_of_plasmon_and_onset": "across c", "lowest_plasmon_eV": 10.27, "interband_onset_eV": null, "reflectance_percent": {"450 nm": 42, "550 nm": 31, "633 nm": 34, "650 nm": 35}, "permittivity_at_633_nm": {"ε1": 7.2, "ε2": 6.2}, "dip_in_reflectance": {"wavelength_nm": 570, "reflectance_percent": 31}, "interband_ε2": {"0.5 eV": 62, "0.75 eV": 33, "1 eV": 18, "1.25 eV": 8.9, "1.5 eV": 6.8, "2 eV": 6.2, "3 eV": 14, "5 eV": 11}, "colour_CIELAB": {"L*": 64, "a*": 4, "b*": -11, "C*": 11}, "sunlight_absorbed_by_an_opaque_piece_percent": 49, "daylight_through_a_10_nm_film_percent": 44, "width_of_hyperbolic_range_eV": 0.14, "absorption_of_a_small_sphere_in_water_um2_per_um3": {"400 to 700 nm": 12, "700 to 1350 nm": 9.4}, "mean_interband_ε2_from_800_to_2500_nm": 23}, "ground_state": {"method": "r²SCAN", "program": "dft", "energy_above_hull_meV_per_atom": 97, "magnetic_order": "none"}, "notes_on_the_results": {"notes": ["The free electrons' plasma energy is 4.33 eV (5.0 across c and 2.7 along c). The plasmon is given for light polarised across c, where the crystal conducts best. That polarisation's ε₁ first rises through zero at 1.90 eV, but with an ε₂ of 5.5 that is too damped to count as a plasmon. The lowest zero that is sharp, or has little loss, is the plasmon at 10.27 eV.", "Up to 8 eV, the mean ε₂ of the transitions between bands has a local peak of 16 at 3.4 eV. For light polarised across c, the ε₂ of the transitions between bands is already over 1 at 0.3 eV, the lowest energy that is looked at, so no onset is given. A clear window, in which it stays under 1 just above the plasmon, is looked for only where the plasmon lies under 5 eV.", "At 633 nm, by axis, ε is 0.84 + 5.4i across c and 20 + 7.7i along c. Depending on the polarisation, it reflects 29% across c and 42% along c, a contrast of 13 points.", "Between 0.5 and 5 eV, a small sphere of it in water absorbs with its most prominent peak at 1.76 eV, where its cross-section for each volume is 21 μm² per μm³ and ε is −2.4 + 6.0i for the polarisation that absorbs most. By 5 eV that cross-section has risen further, to 40. The sphere's plasmon needs ε₁ near −3.5 and a small ε₂.", "From 1.37 eV to 1.51 eV the crystal is hyperbolic: ε₁ is negative for one polarisation and positive for another, and in both larger in size than ε₂. The loss matters least at 1.43 eV, where ε is −9.9 + 7.9i across c and 9.5 + 7.5i along c. Its lower end is set by the positive ε₁, and just beyond it ε is 8.1 + 8.3i along c. Its upper end is set by the negative ε₁, and just beyond it ε is −7.4 + 7.5i across c."]}, "run_times": {"this_property": ["r²SCAN single point with independent-particle optics (5 atoms, 1,125 k-points, 57 bands, k·p interpolation between the k-points): 33 s on 4 vCPUs (Intel Xeon)."]}}